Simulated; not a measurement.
{"material": "amorphous La₂Si₂O₇ on 4H-SiC", "family": "amorphous insulators on GaN and silicon carbide", "design": {"channel": "4H-SiC", "host": "La", "guest": "Si", "share": 0.5, "nitrogen": 0}, "what": "one periodic stack of amorphous La₂Si₂O₇ and 4H-SiC(0001), with two interfaces", "formula": "La18C120H24O75Si138", "method": "Quenched from the melt with the learned potential PET-MAD, and partly relaxed in r²SCAN with the channel's inner planes held. The barriers use this stack's line-up, HSE06 edges for the channel, and dielectric-dependent PBE0 edges for the vibrating glass. The channel is two mirrored halves, whose backs are capped with hydrogen and face each other across a gap.", "check_against_measurements": {"summary": "Barriers for holes were compared with 18 photoemission values from three groups, mostly of simple oxides on GaN. A change of insulator within one group's values was 0.63 eV off, against 1.03 eV for predicting no change, but among the metal oxides alone it was hardly better than predicting no change. Barriers for electrons failed the same check (1.6 eV off, no better than no change), and oxynitrides, the interface's own dipole and the other properties are unchecked.", "properties": {"barrier for holes": {"bar": "missed, with an error in a change of 0.63 eV, where 0.5 was allowed and predicting no change gives 1.03", "least_change_taken_as_resolved": "0.65 eV"}}, "failed": {"barrier for electrons": "an error in a change of 1.63 eV, against a bar of 0.50 and 1.60 for predicting no change"}}, "known_limit": "Against 12 measured cases on GaN and SiC, ten of this method's conduction edges were within about 0.8 eV, as often high as low. MgO's was about 3 eV too low, and that of an oxide of Al and Ti 1.5 eV too high. So a change in the barrier for electrons between insulators was no better than predicting none.", "caveats": ["By our own rule, a cell is partly crystallised if its cations' strongest Bragg peak is over half a perfect crystal's. Glassy ones have 0.15 to 0.4 of it, and some lie between.", "The hybrid's gaps of these glasses can miss those of real films by about 2 eV either way. Silica's is 9.9 eV against a measured 8.9 (Afanas'ev and Stesmans, 2000), and MgO's barriers on GaN are 2.3 eV for holes and 0.1 for electrons, against a measured 1.2 and 2.8 (Supardan and colleagues, 2019)."], "against_photoemission": "This very pair wasn't compared. In the check's SiO₂ on 4H-SiC, the insulator's conduction edge over the channel's valence edge is 0.13 eV above one group's measured value, and the barrier for holes is 0.88 eV above one group's measured value. This design may miss by another amount.", "quench_ps": 13.8, "partly_crystallised": false, "strongest_bragg_peak_of_the_cations": 0.243, "barriers_ev": {"electrons": 2.204, "holes": 1.409}, "r2scan_gap_at_one_k_point_ev": 2.937, "largest_force_left_ev_angstrom": 0.116, "structure_from_learned_potential": {"lattice_angstrom": [[9.228, 5.328, 0.0], [-9.228, 5.328, 0.0], [0.0, 0.0, 45.896]], "sites_fractional": [["Si", 0.0055, 0.4994, 0.5965], ["Si", 0.1642, 0.8366, 0.5962], ["Si", 0.0018, 0.0027, 0.5942], ["Si", 0.1617, 0.3294, 0.598], ["Si", 0.3293, 0.6723, 0.5968], ["Si", 0.3406, 0.1757, 0.5988], ["Si", 0.4955, 0.5005, 0.5979], ["Si", 0.6635, 0.8332, 0.6003], ["Si", 0.5029, 0.0036, 0.5969], ["Si", 0.6686, 0.335, 0.5952], ["Si", 0.8344, 0.6695, 0.5969], ["Si", 0.8333, 0.1685, 0.5958], ["C", 0.1648, 0.6703, 0.5827], ["C", 0.3349, 0.0041, 0.5851], ["C", 0.1714, 0.169, 0.5834], ["C", 0.3292, 0.5021, 0.5847], ["C", 0.4996, 0.8352, 0.5843], ["C", 0.5025, 0.3381, 0.5833], ["C", 0.6651, 0.6673, 0.5851], ["C", 0.8313, 0.9997, 0.5842], ["C", 0.6667, 0.1676, 0.5819], ["C", 0.837, 0.5029, 0.5845], ["C", 0.9985, 0.8341, 0.5818], ["C", 0.9992, 0.3322, 0.5825], ["Si", 0.1663, 0.6672, 0.5418], ["Si", 0.3337, 0.0011, 0.5427], ["Si", 0.1681, 0.1675, 0.5422], ["Si", 0.3324, 0.5004, 0.5428], ["Si", 0.5001, 0.8336, 0.5426], ["Si", 0.5, 0.334, 0.5421], ["Si", 0.6662, 0.6669, 0.5429], ["Si", 0.8322, 0.9995, 0.5424], ["Si", 0.6665, 0.1665, 0.5415], ["Si", 0.8342, 0.5007, 0.5423], ["Si", 0.9995, 0.833, 0.5414], ["Si", 0.9999, 0.333, 0.5418], ["C", 0.1667, 0.5, 0.5286], ["C", 0.3333, 0.8333, 0.5286], ["C", 0.1667, 1.0, 0.5286], ["C", 0.3333, 0.3333, 0.5286], ["C", 0.5, 0.6667, 0.5286], ["C", 0.5, 0.1667, 0.5286], ["C", 0.6667, 0.5, 0.5286], ["C", 0.8333, 0.8333, 0.5286], ["C", 0.6667, 1.0, 0.5286], ["C", 0.8333, 0.3333, 0.5286], ["C", 0.0, 0.6667, 0.5286], ["C", 0.0, 0.1667, 0.5286], ["Si", 0.1667, 0.5, 0.4874], ["Si", 0.3333, 0.8333, 0.4874], ["Si", 0.1667, 1.0, 0.4874], ["Si", 0.3333, 0.3333, 0.4874], ["Si", 0.5, 0.6667, 0.4874], ["Si", 0.5, 0.1667, 0.4874], ["Si", 0.6667, 0.5, 0.4874], ["Si", 0.8333, 0.8333, 0.4874], ["Si", 0.6667, 1.0, 0.4874], ["Si", 0.8333, 0.3333, 0.4874], ["Si", 0.0, 0.6667, 0.4874], ["Si", 0.0, 0.1667, 0.4874], ["C", 0.1667, 0.6667, 0.4736], ["C", 0.3333, 0.0, 0.4736], ["C", 0.1667, 0.1667, 0.4736], ["C", 0.3333, 0.5, 0.4736], ["C", 0.5, 0.8333, 0.4736], ["C", 0.5, 0.3333, 0.4736], ["C", 0.6667, 0.6667, 0.4736], ["C", 0.8333, 0.0, 0.4736], ["C", 0.6667, 0.1667, 0.4736], ["C", 0.8333, 0.5, 0.4736], ["C", 0.0, 0.8333, 0.4736], ["C", 0.0, 0.3333, 0.4736], ["Si", 0.1667, 0.6667, 0.4325], ["Si", 0.3333, 0.0, 0.4325], ["Si", 0.1667, 0.1667, 0.4325], ["Si", 0.3333, 0.5, 0.4325], ["Si", 0.5, 0.8333, 0.4325], ["Si", 0.5, 0.3333, 0.4325], ["Si", 0.6667, 0.6667, 0.4325], ["Si", 0.8333, 0.0, 0.4325], ["Si", 0.6667, 0.1667, 0.4325], ["Si", 0.8333, 0.5, 0.4325], ["Si", 0.0, 0.8333, 0.4325], ["Si", 0.0, 0.3333, 0.4325], ["C", 1.0, 0.5, 0.4189], ["C", 0.1667, 0.8333, 0.4189], ["C", 0.0, 0.0, 0.4189], ["C", 0.1667, 0.3333, 0.4189], ["C", 0.3333, 0.6667, 0.4189], ["C", 0.3333, 0.1667, 0.4189], ["C", 0.5, 0.5, 0.4189], ["C", 0.6667, 0.8333, 0.4189], ["C", 0.5, 1.0, 0.4189], ["C", 0.6667, 0.3333, 0.4189], ["C", 0.8333, 0.6667, 0.4189], ["C", 0.8333, 0.1667, 0.4189], ["Si", 1.0, 0.5, 0.3777], ["Si", 0.1667, 0.8333, 0.3777], ["Si", 0.0, 0.0, 0.3777], ["Si", 0.1667, 0.3333, 0.3777], ["Si", 0.3333, 0.6667, 0.3777], ["Si", 0.3333, 0.1667, 0.3777], ["Si", 0.5, 0.5, 0.3777], ["Si", 0.6667, 0.8333, 0.3777], ["Si", 0.5, 1.0, 0.3777], ["Si", 0.6667, 0.3333, 0.3777], ["Si", 0.8333, 0.6667, 0.3777], ["Si", 0.8333, 0.1667, 0.3777], ["C", 0.1667, 0.6667, 0.3639], ["C", 0.3333, 0.0, 0.3639], ["C", 0.1667, 0.1667, 0.3639], ["C", 0.3333, 0.5, 0.3639], ["C", 0.5, 0.8333, 0.3639], ["C", 0.5, 0.3333, 0.3639], ["C", 0.6667, 0.6667, 0.3639], ["C", 0.8333, 0.0, 0.3639], ["C", 0.6667, 0.1667, 0.3639], ["C", 0.8333, 0.5, 0.3639], ["C", 0.0, 0.8333, 0.3639], ["C", 0.0, 0.3333, 0.3639], ["H", 0.1667, 0.6667, 0.3406], ["H", 0.3333, 0.0, 0.3406], ["H", 0.1667, 0.1667, 0.3406], ["H", 0.3333, 0.5, 0.3406], ["H", 0.5, 0.8333, 0.3406], ["H", 0.5, 0.3333, 0.3406], ["H", 0.6667, 0.6667, 0.3406], ["H", 0.8333, 0.0, 0.3406], ["H", 0.6667, 0.1667, 0.3406], ["H", 0.8333, 0.5, 0.3406], ["H", 0.0, 0.8333, 0.3406], ["H", 0.0, 0.3333, 0.3406], ["Si", 0.9964, 0.4995, 0.9994], ["Si", 0.1639, 0.8364, 0.0006], ["Si", 0.9938, 0.0004, 0.0016], ["Si", 0.1654, 0.337, 0.9985], ["Si", 0.3317, 0.6702, 0.997], ["Si", 0.329, 0.1636, 0.999], ["Si", 0.4979, 0.5014, 0.9983], ["Si", 0.6645, 0.8339, 0.0026], ["Si", 0.502, 0.0015, 0.0019], ["Si", 0.6632, 0.3305, 0.9994], ["Si", 0.8302, 0.6696, 0.0004], ["Si", 0.8331, 0.1699, 0.0019], ["C", 0.1648, 0.6687, 0.0124], ["C", 0.3328, 0.0004, 0.0134], ["C", 0.1645, 0.1673, 0.0126], ["C", 0.3324, 0.5038, 0.0121], ["C", 0.497, 0.8326, 0.0136], ["C", 0.4963, 0.3317, 0.0119], ["C", 0.664, 0.6663, 0.0143], ["C", 0.8304, 0.002, 0.0152], ["C", 0.666, 0.1689, 0.0151], ["C", 0.8286, 0.5004, 0.0123], ["C", 0.9977, 0.8345, 0.0141], ["C", 0.9997, 0.3356, 0.0138], ["Si", 0.1667, 0.6668, 0.0543], ["Si", 0.3332, 0.0002, 0.055], ["Si", 0.1667, 0.1672, 0.0545], ["Si", 0.3331, 0.5011, 0.054], ["Si", 0.4989, 0.8324, 0.0551], ["Si", 0.4992, 0.3329, 0.0542], ["Si", 0.6659, 0.666, 0.0552], ["Si", 0.833, 0.0006, 0.0558], ["Si", 0.6667, 0.1675, 0.0556], ["Si", 0.8322, 0.4999, 0.0545], ["Si", 0.9996, 0.8332, 0.0553], ["Si", 0.0005, 0.3341, 0.0549], ["C", 0.1667, 0.5, 0.0685], ["C", 0.3333, 0.8333, 0.0685], ["C", 0.1667, 1.0, 0.0685], ["C", 0.3333, 0.3333, 0.0685], ["C", 0.5, 0.6667, 0.0685], ["C", 0.5, 0.1667, 0.0685], ["C", 0.6667, 0.5, 0.0685], ["C", 0.8333, 0.8333, 0.0685], ["C", 0.6667, 1.0, 0.0685], ["C", 0.8333, 0.3333, 0.0685], ["C", 0.0, 0.6667, 0.0685], ["C", 0.0, 0.1667, 0.0685], ["Si", 0.1667, 0.5, 0.1097], ["Si", 0.3333, 0.8333, 0.1097], ["Si", 0.1667, 1.0, 0.1097], ["Si", 0.3333, 0.3333, 0.1097], ["Si", 0.5, 0.6667, 0.1097], ["Si", 0.5, 0.1667, 0.1097], ["Si", 0.6667, 0.5, 0.1097], ["Si", 0.8333, 0.8333, 0.1097], ["Si", 0.6667, 1.0, 0.1097], ["Si", 0.8333, 0.3333, 0.1097], ["Si", 0.0, 0.6667, 0.1097], ["Si", 0.0, 0.1667, 0.1097], ["C", 0.1667, 0.6667, 0.1235], ["C", 0.3333, 0.0, 0.1235], ["C", 0.1667, 0.1667, 0.1235], ["C", 0.3333, 0.5, 0.1235], ["C", 0.5, 0.8333, 0.1235], ["C", 0.5, 0.3333, 0.1235], ["C", 0.6667, 0.6667, 0.1235], ["C", 0.8333, 0.0, 0.1235], ["C", 0.6667, 0.1667, 0.1235], ["C", 0.8333, 0.5, 0.1235], ["C", 0.0, 0.8333, 0.1235], ["C", 0.0, 0.3333, 0.1235], ["Si", 0.1667, 0.6667, 0.1646], ["Si", 0.3333, 0.0, 0.1646], ["Si", 0.1667, 0.1667, 0.1646], ["Si", 0.3333, 0.5, 0.1646], ["Si", 0.5, 0.8333, 0.1646], ["Si", 0.5, 0.3333, 0.1646], ["Si", 0.6667, 0.6667, 0.1646], ["Si", 0.8333, 0.0, 0.1646], ["Si", 0.6667, 0.1667, 0.1646], ["Si", 0.8333, 0.5, 0.1646], ["Si", 0.0, 0.8333, 0.1646], ["Si", 0.0, 0.3333, 0.1646], ["C", 1.0, 0.5, 0.1782], ["C", 0.1667, 0.8333, 0.1782], ["C", 0.0, 0.0, 0.1782], ["C", 0.1667, 0.3333, 0.1782], ["C", 0.3333, 0.6667, 0.1782], ["C", 0.3333, 0.1667, 0.1782], ["C", 0.5, 0.5, 0.1782], ["C", 0.6667, 0.8333, 0.1782], ["C", 0.5, 1.0, 0.1782], ["C", 0.6667, 0.3333, 0.1782], ["C", 0.8333, 0.6667, 0.1782], ["C", 0.8333, 0.1667, 0.1782], ["Si", 1.0, 0.5, 0.2194], ["Si", 0.1667, 0.8333, 0.2194], ["Si", 0.0, 0.0, 0.2194], ["Si", 0.1667, 0.3333, 0.2194], ["Si", 0.3333, 0.6667, 0.2194], ["Si", 0.3333, 0.1667, 0.2194], ["Si", 0.5, 0.5, 0.2194], ["Si", 0.6667, 0.8333, 0.2194], ["Si", 0.5, 1.0, 0.2194], ["Si", 0.6667, 0.3333, 0.2194], ["Si", 0.8333, 0.6667, 0.2194], ["Si", 0.8333, 0.1667, 0.2194], ["C", 0.1667, 0.6667, 0.2332], ["C", 0.3333, 0.0, 0.2332], ["C", 0.1667, 0.1667, 0.2332], ["C", 0.3333, 0.5, 0.2332], ["C", 0.5, 0.8333, 0.2332], ["C", 0.5, 0.3333, 0.2332], ["C", 0.6667, 0.6667, 0.2332], ["C", 0.8333, 0.0, 0.2332], ["C", 0.6667, 0.1667, 0.2332], ["C", 0.8333, 0.5, 0.2332], ["C", 0.0, 0.8333, 0.2332], ["C", 0.0, 0.3333, 0.2332], ["H", 0.1667, 0.6667, 0.2565], ["H", 0.3333, 0.0, 0.2565], ["H", 0.1667, 0.1667, 0.2565], ["H", 0.3333, 0.5, 0.2565], ["H", 0.5, 0.8333, 0.2565], ["H", 0.5, 0.3333, 0.2565], ["H", 0.6667, 0.6667, 0.2565], ["H", 0.8333, 0.0, 0.2565], ["H", 0.6667, 0.1667, 0.2565], ["H", 0.8333, 0.5, 0.2565], ["H", 0.0, 0.8333, 0.2565], ["H", 0.0, 0.3333, 0.2565], ["O", 0.8948, 0.1663, 0.7033], ["La", 0.142, 0.2408, 0.9196], ["O", 0.785, 0.8309, 0.9181], ["O", 0.266, 0.5406, 0.6763], ["Si", 0.5507, 0.702, 0.8649], ["Si", 0.0499, 0.7323, 0.8014], ["O", 0.2118, 0.4988, 0.798], ["O", 0.1616, 0.8547, 0.9641], ["Si", 0.4346, 0.3504, 0.6569], ["O", 0.4856, 0.2272, 0.7358], ["O", 0.9272, 0.1094, 0.8815], ["O", 0.9822, 0.8724, 0.678], ["Si", 0.1685, 0.5737, 0.6544], ["O", 0.1408, 0.3047, 0.6325], ["La", 0.3377, 0.2142, 0.8544], ["O", 0.6491, 0.1171, 0.8196], ["O", 0.1878, 0.7501, 0.8193], ["La", 0.5343, 0.8371, 0.9236], ["La", 0.1195, 0.645, 0.9295], ["O", 0.3107, 0.7914, 0.7111], ["O", 0.0872, 0.6315, 0.6767], ["O", 0.8776, 0.8193, 0.7426], ["O", 0.9246, 0.6607, 0.9007], ["La", 0.4914, 0.7758, 0.6762], ["O", 0.5047, 0.8833, 0.7746], ["O", 0.8157, 0.1707, 0.6319], ["Si", 0.0274, 0.1999, 0.8536], ["O", 0.6097, 0.8771, 0.8692], ["O", 0.3082, 0.6885, 0.6325], ["O", 0.2254, 0.3369, 0.7589], ["O", 0.3226, 0.9526, 0.9196], ["Si", 0.6741, 0.1775, 0.6441], ["O", 0.1849, 0.951, 0.8688], ["La", 0.585, 0.4794, 0.9189], ["O", 0.3149, 0.1397, 0.9626], ["O", 0.5082, 0.5037, 0.9634], ["Si", 0.5689, 0.2005, 0.8073], ["O", 0.4931, 0.63, 0.8974], ["O", 0.6812, 0.6716, 0.8548], ["O", 0.6683, 0.3136, 0.7807], ["Si", 0.672, 0.1597, 0.9517], ["O", 0.1618, 0.0184, 0.7336], ["La", 0.7248, 0.1736, 0.8693], ["O", 0.6624, 0.1074, 0.9189], ["Si", 0.7435, 0.1589, 0.7078], ["O", 0.5744, 0.3128, 0.8319], ["Si", 0.8766, 0.5099, 0.8832], ["O", 0.1058, 0.5233, 0.7306], ["La", 0.7817, 0.6401, 0.6961], ["O", 0.5272, 0.0158, 0.966], ["O", 0.9896, 0.4988, 0.9644], ["O", 0.3656, 0.2043, 0.6345], ["Si", 0.0421, 0.854, 0.7408], ["O", 0.9087, 0.1039, 0.7705], ["O", 0.8301, 0.696, 0.9642], ["La", 0.4283, 0.4323, 0.7244], ["O", 0.8896, 0.5291, 0.8484], ["O", 0.5287, 0.0277, 0.633], ["Si", 0.8251, 0.8387, 0.9514], ["O", 0.1134, 0.0083, 0.921], ["O", 0.8585, 0.6936, 0.6332], ["O", 0.9458, 0.7835, 0.8176], ["O", 0.0333, 0.4926, 0.6315], ["O", 0.005, 0.9885, 0.63], ["La", 0.997, 0.3745, 0.768], ["La", 0.1508, 0.5345, 0.8471], ["O", 0.7154, 0.3826, 0.8922], ["O", 0.6482, 0.827, 0.6353], ["O", 0.6729, 0.3187, 0.6309], ["O", 0.4541, 0.038, 0.8669], ["O", 0.9634, 0.9824, 0.966], ["O", 0.0604, 0.0859, 0.8364], ["O", 0.5952, 0.6898, 0.7085], ["La", 0.388, 0.9773, 0.7468], ["O", 0.9962, 0.4608, 0.8928], ["La", 0.7269, 0.5536, 0.8135], ["O", 0.4206, 0.6451, 0.8413], ["La", 0.7032, 0.8916, 0.7533], ["O", 0.6773, 0.1893, 0.6785], ["O", 0.3371, 0.6919, 0.9614], ["La", 0.4456, 0.8712, 0.8227], ["O", 0.9553, 0.2788, 0.836], ["Si", 0.0016, 0.8445, 0.6449], ["O", 0.3739, 0.2961, 0.9023], ["O", 0.9465, 0.5691, 0.7891], ["La", 0.0622, 0.1577, 0.6726], ["La", 0.9331, 0.8662, 0.8727], ["O", 0.6171, 0.9999, 0.7186], ["O", 0.1155, 0.846, 0.7729], ["Si", 0.3063, 0.923, 0.8832], ["Si", 0.32, 0.4396, 0.7879], ["O", 0.2768, 0.7574, 0.8832], ["O", 0.8167, 0.1683, 0.966], ["O", 0.6904, 0.495, 0.7383], ["O", 0.5728, 0.4216, 0.6788], ["O", 0.3043, 0.2982, 0.6809], ["O", 0.1804, 0.3264, 0.8675], ["O", 0.0352, 0.722, 0.7219], ["O", 0.6601, 0.3017, 0.9628], ["O", 0.1614, 0.3359, 0.9636], ["Si", 0.65, 0.3326, 0.7454], ["Si", 0.2283, 0.9972, 0.9415], ["O", 0.6799, 0.8366, 0.9664], ["O", 0.3082, 0.3139, 0.8099], ["O", 0.4832, 0.5454, 0.7761], ["O", 0.1436, 0.842, 0.632], ["Si", 0.1435, 0.6605, 0.7108], ["La", 0.1104, 0.1007, 0.7838], ["O", 0.4777, 0.4848, 0.6335], ["O", 0.7637, 0.2859, 0.7314], ["O", 0.4066, 0.083, 0.7973]]}, "structure_after_r2scan": {"lattice_angstrom": [[9.228, 5.328, 0.0], [-9.228, 5.328, 0.0], [0.0, 0.0, 45.896]], "sites_fractional": [["Si", 0.0045, 0.4979, 0.596], ["Si", 0.1648, 0.835, 0.5964], ["Si", 0.0017, 0.0011, 0.5948], ["Si", 0.162, 0.3285, 0.5975], ["Si", 0.3292, 0.6704, 0.5972], ["Si", 0.3396, 0.1729, 0.5985], ["Si", 0.4962, 0.4983, 0.5983], ["Si", 0.6625, 0.8306, 0.6006], ["Si", 0.5038, 0.0031, 0.5974], ["Si", 0.6696, 0.3337, 0.5953], ["Si", 0.8347, 0.6682, 0.5968], ["Si", 0.8345, 0.1672, 0.5955], ["C", 0.1652, 0.6692, 0.5827], ["C", 0.3353, 0.0024, 0.5852], ["C", 0.1707, 0.1671, 0.5833], ["C", 0.3308, 0.5014, 0.5848], ["C", 0.4993, 0.8342, 0.5845], ["C", 0.5028, 0.3363, 0.5834], ["C", 0.6651, 0.6654, 0.5852], ["C", 0.8316, 0.998, 0.5842], ["C", 0.6674, 0.1665, 0.5818], ["C", 0.8367, 0.5018, 0.5841], ["C", 0.9991, 0.8334, 0.582], ["C", 0.9995, 0.3314, 0.5821], ["Si", 0.1664, 0.6672, 0.5419], ["Si", 0.3338, 0.0006, 0.5428], ["Si", 0.1679, 0.167, 0.5423], ["Si", 0.3328, 0.5003, 0.543], ["Si", 0.5, 0.8335, 0.5429], ["Si", 0.5002, 0.3338, 0.5423], ["Si", 0.666, 0.6664, 0.5431], ["Si", 0.8323, 0.9991, 0.5426], ["Si", 0.6665, 0.1662, 0.5416], ["Si", 0.8341, 0.5005, 0.5423], ["Si", 0.9997, 0.833, 0.5416], ["Si", 0.9999, 0.3328, 0.5417], ["C", 0.1667, 0.5, 0.5286], ["C", 0.3333, 0.8333, 0.5286], ["C", 0.1667, 1.0, 0.5286], ["C", 0.3333, 0.3333, 0.5286], ["C", 0.5, 0.6667, 0.5286], ["C", 0.5, 0.1667, 0.5286], ["C", 0.6667, 0.5, 0.5286], ["C", 0.8333, 0.8333, 0.5286], ["C", 0.6667, 1.0, 0.5286], ["C", 0.8333, 0.3333, 0.5286], ["C", 0.0, 0.6667, 0.5286], ["C", 0.0, 0.1667, 0.5286], ["Si", 0.1667, 0.5, 0.4874], ["Si", 0.3333, 0.8333, 0.4874], ["Si", 0.1667, 1.0, 0.4874], ["Si", 0.3333, 0.3333, 0.4874], ["Si", 0.5, 0.6667, 0.4874], ["Si", 0.5, 0.1667, 0.4874], ["Si", 0.6667, 0.5, 0.4874], ["Si", 0.8333, 0.8333, 0.4874], ["Si", 0.6667, 1.0, 0.4874], ["Si", 0.8333, 0.3333, 0.4874], ["Si", 0.0, 0.6667, 0.4874], ["Si", 0.0, 0.1667, 0.4874], ["C", 0.1667, 0.6667, 0.4736], ["C", 0.3333, 0.0, 0.4736], ["C", 0.1667, 0.1667, 0.4736], ["C", 0.3333, 0.5, 0.4736], ["C", 0.5, 0.8333, 0.4736], ["C", 0.5, 0.3333, 0.4736], ["C", 0.6667, 0.6667, 0.4736], ["C", 0.8333, 0.0, 0.4736], ["C", 0.6667, 0.1667, 0.4736], ["C", 0.8333, 0.5, 0.4736], ["C", 0.0, 0.8333, 0.4736], ["C", 0.0, 0.3333, 0.4736], ["Si", 0.1667, 0.6667, 0.4325], ["Si", 0.3333, 0.0, 0.4325], ["Si", 0.1667, 0.1667, 0.4325], ["Si", 0.3333, 0.5, 0.4325], ["Si", 0.5, 0.8333, 0.4325], ["Si", 0.5, 0.3333, 0.4325], ["Si", 0.6667, 0.6667, 0.4325], ["Si", 0.8333, 0.0, 0.4325], ["Si", 0.6667, 0.1667, 0.4325], ["Si", 0.8333, 0.5, 0.4325], ["Si", 0.0, 0.8333, 0.4325], ["Si", 0.0, 0.3333, 0.4325], ["C", 1.0, 0.5, 0.4189], ["C", 0.1667, 0.8333, 0.4189], ["C", 0.0, 0.0, 0.4189], ["C", 0.1667, 0.3333, 0.4189], ["C", 0.3333, 0.6667, 0.4189], ["C", 0.3333, 0.1667, 0.4189], ["C", 0.5, 0.5, 0.4189], ["C", 0.6667, 0.8333, 0.4189], ["C", 0.5, 1.0, 0.4189], ["C", 0.6667, 0.3333, 0.4189], ["C", 0.8333, 0.6667, 0.4189], ["C", 0.8333, 0.1667, 0.4189], ["Si", 1.0, 0.5, 0.3777], ["Si", 0.1667, 0.8333, 0.3777], ["Si", 0.0, 0.0, 0.3777], ["Si", 0.1667, 0.3333, 0.3777], ["Si", 0.3333, 0.6667, 0.3777], ["Si", 0.3333, 0.1667, 0.3777], ["Si", 0.5, 0.5, 0.3777], ["Si", 0.6667, 0.8333, 0.3777], ["Si", 0.5, 1.0, 0.3777], ["Si", 0.6667, 0.3333, 0.3777], ["Si", 0.8333, 0.6667, 0.3777], ["Si", 0.8333, 0.1667, 0.3777], ["C", 0.1667, 0.6667, 0.3639], ["C", 0.3333, 0.0, 0.3639], ["C", 0.1667, 0.1667, 0.3639], ["C", 0.3333, 0.5, 0.3639], ["C", 0.5, 0.8333, 0.3639], ["C", 0.5, 0.3333, 0.3639], ["C", 0.6667, 0.6667, 0.3639], ["C", 0.8333, 0.0, 0.3639], ["C", 0.6667, 0.1667, 0.3639], ["C", 0.8333, 0.5, 0.3639], ["C", 0.0, 0.8333, 0.3639], ["C", 0.0, 0.3333, 0.3639], ["H", 0.1667, 0.6667, 0.3406], ["H", 0.3333, 0.0, 0.3406], ["H", 0.1667, 0.1667, 0.3406], ["H", 0.3333, 0.5, 0.3406], ["H", 0.5, 0.8333, 0.3406], ["H", 0.5, 0.3333, 0.3406], ["H", 0.6667, 0.6667, 0.3406], ["H", 0.8333, 0.0, 0.3406], ["H", 0.6667, 0.1667, 0.3406], ["H", 0.8333, 0.5, 0.3406], ["H", 0.0, 0.8333, 0.3406], ["H", 0.0, 0.3333, 0.3406], ["Si", 0.9969, 0.4975, 0.9996], ["Si", 0.1657, 0.8337, 0.0007], ["Si", 0.9965, 0.9988, 0.0015], ["Si", 0.1666, 0.3358, 0.9984], ["Si", 0.3357, 0.6681, 0.9975], ["Si", 0.3305, 0.161, 0.9989], ["Si", 0.4999, 0.4986, 0.9978], ["Si", 0.6672, 0.8324, 0.0024], ["Si", 0.5035, 0.9994, 0.0019], ["Si", 0.6646, 0.3276, 0.9993], ["Si", 0.8316, 0.6669, 0.0008], ["Si", 0.8346, 0.168, 0.0021], ["C", 0.1668, 0.6666, 0.0125], ["C", 0.3342, 0.9984, 0.0136], ["C", 0.1663, 0.166, 0.0124], ["C", 0.3346, 0.5012, 0.0123], ["C", 0.4999, 0.8316, 0.0138], ["C", 0.4977, 0.3292, 0.0118], ["C", 0.665, 0.6644, 0.0143], ["C", 0.8328, 0.0006, 0.0151], ["C", 0.6671, 0.167, 0.0153], ["C", 0.8291, 0.498, 0.0127], ["C", 0.9997, 0.8327, 0.0143], ["C", 0.001, 0.3339, 0.014], ["Si", 0.167, 0.6664, 0.0542], ["Si", 0.3335, 0.9999, 0.0549], ["Si", 0.1668, 0.1669, 0.0543], ["Si", 0.3336, 0.5006, 0.0538], ["Si", 0.4995, 0.8323, 0.055], ["Si", 0.4994, 0.3324, 0.054], ["Si", 0.6657, 0.6656, 0.055], ["Si", 0.8333, 0.0003, 0.0556], ["Si", 0.6668, 0.1672, 0.0555], ["Si", 0.832, 0.4993, 0.0544], ["Si", 0.9999, 0.8329, 0.0552], ["Si", 0.0007, 0.3338, 0.0548], ["C", 0.1667, 0.5, 0.0685], ["C", 0.3333, 0.8333, 0.0685], ["C", 0.1667, 1.0, 0.0685], ["C", 0.3333, 0.3333, 0.0685], ["C", 0.5, 0.6667, 0.0685], ["C", 0.5, 0.1667, 0.0685], ["C", 0.6667, 0.5, 0.0685], ["C", 0.8333, 0.8333, 0.0685], ["C", 0.6667, 1.0, 0.0685], ["C", 0.8333, 0.3333, 0.0685], ["C", 0.0, 0.6667, 0.0685], ["C", 0.0, 0.1667, 0.0685], ["Si", 0.1667, 0.5, 0.1097], ["Si", 0.3333, 0.8333, 0.1097], ["Si", 0.1667, 1.0, 0.1097], ["Si", 0.3333, 0.3333, 0.1097], ["Si", 0.5, 0.6667, 0.1097], ["Si", 0.5, 0.1667, 0.1097], ["Si", 0.6667, 0.5, 0.1097], ["Si", 0.8333, 0.8333, 0.1097], ["Si", 0.6667, 1.0, 0.1097], ["Si", 0.8333, 0.3333, 0.1097], ["Si", 0.0, 0.6667, 0.1097], ["Si", 0.0, 0.1667, 0.1097], ["C", 0.1667, 0.6667, 0.1235], ["C", 0.3333, 0.0, 0.1235], ["C", 0.1667, 0.1667, 0.1235], ["C", 0.3333, 0.5, 0.1235], ["C", 0.5, 0.8333, 0.1235], ["C", 0.5, 0.3333, 0.1235], ["C", 0.6667, 0.6667, 0.1235], ["C", 0.8333, 0.0, 0.1235], ["C", 0.6667, 0.1667, 0.1235], ["C", 0.8333, 0.5, 0.1235], ["C", 0.0, 0.8333, 0.1235], ["C", 0.0, 0.3333, 0.1235], ["Si", 0.1667, 0.6667, 0.1646], ["Si", 0.3333, 0.0, 0.1646], ["Si", 0.1667, 0.1667, 0.1646], ["Si", 0.3333, 0.5, 0.1646], ["Si", 0.5, 0.8333, 0.1646], ["Si", 0.5, 0.3333, 0.1646], ["Si", 0.6667, 0.6667, 0.1646], ["Si", 0.8333, 0.0, 0.1646], ["Si", 0.6667, 0.1667, 0.1646], ["Si", 0.8333, 0.5, 0.1646], ["Si", 0.0, 0.8333, 0.1646], ["Si", 0.0, 0.3333, 0.1646], ["C", 1.0, 0.5, 0.1782], ["C", 0.1667, 0.8333, 0.1782], ["C", 0.0, 0.0, 0.1782], ["C", 0.1667, 0.3333, 0.1782], ["C", 0.3333, 0.6667, 0.1782], ["C", 0.3333, 0.1667, 0.1782], ["C", 0.5, 0.5, 0.1782], ["C", 0.6667, 0.8333, 0.1782], ["C", 0.5, 1.0, 0.1782], ["C", 0.6667, 0.3333, 0.1782], ["C", 0.8333, 0.6667, 0.1782], ["C", 0.8333, 0.1667, 0.1782], ["Si", 1.0, 0.5, 0.2194], ["Si", 0.1667, 0.8333, 0.2194], ["Si", 0.0, 0.0, 0.2194], ["Si", 0.1667, 0.3333, 0.2194], ["Si", 0.3333, 0.6667, 0.2194], ["Si", 0.3333, 0.1667, 0.2194], ["Si", 0.5, 0.5, 0.2194], ["Si", 0.6667, 0.8333, 0.2194], ["Si", 0.5, 1.0, 0.2194], ["Si", 0.6667, 0.3333, 0.2194], ["Si", 0.8333, 0.6667, 0.2194], ["Si", 0.8333, 0.1667, 0.2194], ["C", 0.1667, 0.6667, 0.2332], ["C", 0.3333, 0.0, 0.2332], ["C", 0.1667, 0.1667, 0.2332], ["C", 0.3333, 0.5, 0.2332], ["C", 0.5, 0.8333, 0.2332], ["C", 0.5, 0.3333, 0.2332], ["C", 0.6667, 0.6667, 0.2332], ["C", 0.8333, 0.0, 0.2332], ["C", 0.6667, 0.1667, 0.2332], ["C", 0.8333, 0.5, 0.2332], ["C", 0.0, 0.8333, 0.2332], ["C", 0.0, 0.3333, 0.2332], ["H", 0.1667, 0.6667, 0.2565], ["H", 0.3333, 0.0, 0.2565], ["H", 0.1667, 0.1667, 0.2565], ["H", 0.3333, 0.5, 0.2565], ["H", 0.5, 0.8333, 0.2565], ["H", 0.5, 0.3333, 0.2565], ["H", 0.6667, 0.6667, 0.2565], ["H", 0.8333, 0.0, 0.2565], ["H", 0.6667, 0.1667, 0.2565], ["H", 0.8333, 0.5, 0.2565], ["H", 0.0, 0.8333, 0.2565], ["H", 0.0, 0.3333, 0.2565], ["O", 0.8789, 0.1096, 0.7039], ["La", 0.1786, 0.2451, 0.9207], ["O", 0.7968, 0.822, 0.9182], ["O", 0.2529, 0.5185, 0.6749], ["Si", 0.581, 0.6923, 0.8651], ["Si", 0.0885, 0.7152, 0.8033], ["O", 0.2353, 0.4719, 0.7992], ["O", 0.1667, 0.849, 0.9642], ["Si", 0.4366, 0.3417, 0.6568], ["O", 0.5018, 0.2088, 0.7378], ["O", 0.9557, 0.1101, 0.8844], ["O", 0.9816, 0.8586, 0.6789], ["Si", 0.1634, 0.5646, 0.6539], ["O", 0.1409, 0.3048, 0.6319], ["La", 0.3632, 0.1974, 0.8561], ["O", 0.6832, 0.115, 0.8208], ["O", 0.2281, 0.7375, 0.8214], ["La", 0.5453, 0.8269, 0.9219], ["La", 0.1385, 0.6361, 0.9316], ["O", 0.3046, 0.7498, 0.7143], ["O", 0.082, 0.6159, 0.6775], ["O", 0.9113, 0.8134, 0.7537], ["O", 0.946, 0.6512, 0.9021], ["La", 0.4893, 0.7419, 0.677], ["O", 0.5486, 0.8757, 0.773], ["O", 0.8196, 0.1689, 0.6315], ["Si", 0.0527, 0.1895, 0.8554], ["O", 0.6407, 0.8679, 0.8688], ["O", 0.3056, 0.6822, 0.6329], ["O", 0.2383, 0.3046, 0.7596], ["O", 0.3361, 0.9446, 0.9205], ["Si", 0.6802, 0.1775, 0.6442], ["O", 0.208, 0.9331, 0.8692], ["La", 0.6178, 0.4773, 0.9207], ["O", 0.3168, 0.134, 0.9625], ["O", 0.5125, 0.4979, 0.963], ["Si", 0.5962, 0.1906, 0.8079], ["O", 0.518, 0.6204, 0.8973], ["O", 0.7124, 0.6623, 0.8556], ["O", 0.6952, 0.3069, 0.7815], ["Si", 0.6738, 0.1531, 0.9516], ["O", 0.1847, 0.9872, 0.7353], ["La", 0.7537, 0.1687, 0.8706], ["O", 0.6684, 0.0971, 0.9192], ["Si", 0.7386, 0.1272, 0.706], ["O", 0.5958, 0.3017, 0.8322], ["Si", 0.9046, 0.5017, 0.8847], ["O", 0.0851, 0.4777, 0.7289], ["La", 0.7944, 0.6092, 0.6926], ["O", 0.5291, 0.0122, 0.9662], ["O", 0.9871, 0.4968, 0.9648], ["O", 0.3625, 0.1979, 0.6343], ["Si", 0.0622, 0.8267, 0.7441], ["O", 0.9295, 0.0897, 0.7723], ["O", 0.8323, 0.6908, 0.9647], ["La", 0.45, 0.4058, 0.727], ["O", 0.9159, 0.5168, 0.8499], ["O", 0.5325, 0.0305, 0.6334], ["Si", 0.8318, 0.8351, 0.9517], ["O", 0.1276, 0.0031, 0.9202], ["O", 0.8598, 0.6905, 0.633], ["O", 0.989, 0.7755, 0.8179], ["O", 0.0279, 0.4904, 0.631], ["O", 0.0054, 0.9857, 0.6309], ["La", 0.0136, 0.3489, 0.7712], ["La", 0.1834, 0.5223, 0.8483], ["O", 0.7439, 0.3739, 0.8941], ["O", 0.6451, 0.8201, 0.6354], ["O", 0.6788, 0.3184, 0.6309], ["O", 0.4791, 0.0232, 0.8679], ["O", 0.9702, 0.979, 0.9658], ["O", 0.0734, 0.0658, 0.839], ["O", 0.6152, 0.6675, 0.7072], ["La", 0.405, 0.9536, 0.747], ["O", 0.0271, 0.4562, 0.8943], ["La", 0.7647, 0.544, 0.8147], ["O", 0.4525, 0.6359, 0.8411], ["La", 0.7411, 0.8945, 0.7482], ["O", 0.7018, 0.1986, 0.6785], ["O", 0.3463, 0.6875, 0.962], ["La", 0.4884, 0.8652, 0.8217], ["O", 0.9847, 0.2706, 0.8374], ["Si", 0.0026, 0.8413, 0.6455], ["O", 0.4086, 0.2915, 0.9035], ["O", 0.9826, 0.5488, 0.7929], ["La", 0.0705, 0.1646, 0.6721], ["La", 0.9573, 0.8599, 0.875], ["O", 0.6012, 0.9673, 0.712], ["O", 0.1534, 0.814, 0.7731], ["Si", 0.3304, 0.9096, 0.8842], ["Si", 0.3341, 0.4024, 0.7887], ["O", 0.3109, 0.7478, 0.8869], ["O", 0.8183, 0.1656, 0.9665], ["O", 0.7187, 0.4694, 0.7354], ["O", 0.5776, 0.3992, 0.6774], ["O", 0.3117, 0.2953, 0.6818], ["O", 0.2104, 0.3145, 0.8682], ["O", 0.0289, 0.6899, 0.7236], ["O", 0.6618, 0.2968, 0.9625], ["O", 0.1635, 0.3378, 0.9635], ["Si", 0.6695, 0.309, 0.7461], ["Si", 0.2391, 0.9895, 0.9413], ["O", 0.6867, 0.8352, 0.9662], ["O", 0.3161, 0.275, 0.8108], ["O", 0.4988, 0.5018, 0.777], ["O", 0.1442, 0.8392, 0.6323], ["Si", 0.1357, 0.626, 0.712], ["La", 0.1154, 0.0622, 0.7865], ["O", 0.4797, 0.4797, 0.6341], ["O", 0.7638, 0.2355, 0.7339], ["O", 0.4391, 0.0637, 0.7974]]}, "definitions": "The barrier for holes is the channel's valence edge less the insulator's, and that for electrons is the insulator's conduction edge less the channel's. By our own rule, the glass's valence edge passes over one filled level for every 20 anions, which in oxides usually puts it 0.2 to 0.7 eV under the highest, and with nitrogen can put it further. Its conduction edge passes over up to as many empty levels that are spread over fewer than ten atoms.", "run_times": ["r²SCAN and HSE06 on the channel's crystal (8 atoms): 8 s on 16 vCPUs (Intel Xeon).", "melt, quench and vibrations of the glass with PET-MAD, 6 runs (99 atoms): 2,179 to 2,580 s each on 4 vCPUs (AMD EPYC).", "r²SCAN relaxation of the glass in the DFT code, 6 runs (99 atoms): 121 to 336 s each on 16 vCPUs (AMD EPYC, Intel Xeon).", "levels of the glass in the DFT code, once with HSE06 and twice with dielectric-dependent PBE0, 6 runs (99 atoms): 197 to 767 s each on 16 vCPUs (AMD EPYC, Intel Xeon).", "melt and quench of the insulator on the channel with PET-MAD, 10 runs (279 atoms): 674 to 1,968 s each on 16 vCPUs (AMD EPYC, Intel Xeon).", "r²SCAN relaxation of the stack in the DFT code, 10 runs (375 atoms): 196 to 589 s each on 16 vCPUs (AMD EPYC, Intel Xeon)."]}